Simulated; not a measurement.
{"film": "amorphous In–Ga–Zn oxide (In:Ga:Zn = 4:1:1)", "defect": "none", "method": "Plane-wave PAW DFT in VASP 6.6.1, with the potentials In_d, Ga_d_GW, Zn, O and H, at 450 eV, in a periodic amorphous cell of about 72 metal atoms, made self-consistent at the one k-point (¼, ¼, ¼). Each run begins with a rough one in PBEsol, which in a charged cell gives a BRMIX warning, as it starts from neutral atoms. Every run is a single point at a structure that r²SCAN relaxed in our DFT code, in a cell that a learned potential had quenched. r²SCAN and LAK are meta-GGAs, and HSE06 is a screened hybrid. A shift is a core electron's binding energy, as XPS sees it, less its element's mean in the perfect cell. An initial-state shift has no hole, and is that of the depth of r²SCAN's 1s level, for the metals too. A shift with the hole comes from the cost in total energy of taking an electron from one atom's O 1s, In 3d, Ga 2p or Zn 2p shell and out of the cell, while the valence electrons relax, without spin, and the atoms and the other core electrons are held. That cost less the 1s level's depth is set against its mean over eight O, or two atoms of that metal, drawn at random from the perfect cell, and the difference is added to the initial-state shift. So a cell's drawn atoms of one element have the same mean shift in every method, and the methods' agreement on the metals is partly by construction. The crystals were relaxed in r²SCAN in VASP, and then run likewise. In, Ga and Zn count as bonded to O within 2.65, 2.35 and 2.5 Å, and to H within 2.45, 2.2 and 2.25, and H to O within 1.3.", "film's_making": "The film is modelled by 7 cubic, periodic and stoichiometric cells of 174 atoms, with no surface and no hydrogen of their own. A learned potential cooled each from a melt, at 10 K/ps from 1,900 to 700 K, at no pressure. 1 more of this film's cells was dropped for beginning to crystallise. r²SCAN relaxed the cells to zero pressure, though a cube keeps a shear stress of about 1 GPa, and aged them: it put a vacancy (neutral, and +2) or a proton at each O, or a hydride beside each metal atom, relaxed, undid that and relaxed again, and kept any form that was over 0.04 eV lower with no O–O or metal–metal bond. A wider search can still find lower ones. A sputtered or ALD film isn't made so, and its structure may differ.", "known_errors": "An initial-state shift can have the wrong sign beside a defect: in our first 450 or so defects, r²SCAN's hole added 0.4 to 1.0 eV at a hydroxyl, and took 0.3 to 1.0 eV from a metal with trapped electrons, 0.2 ± 0.1 from a hydride's metal and 0.1 ± 0.2 from an O beside a vacancy. Beside a charged defect that was alone, with no free carriers, the shifts would be roughly 0.2 eV higher for each positive charge and lower for each negative one, which can be 100% of them, and that isn't added. The few drawn atoms leave the zero of the shifts with a hole unsure by about 0.04 eV, or 8% of a shift of 0.5 eV. In five defects' cells, a cutoff of 600 eV or four k-points moved r²SCAN's shifts by at most 0.01 eV, or 2% of their mean size. Between gases, such shifts were within about 5% of those of PySCF with all electrons, though each metal had only two or three gases. No larger cell was tried, and no second code has repeated a film.", "lab_check": "Against hydroxyls' measured O 1s shifts in eight crystalline hydroxides and oxyhydroxides, r²SCAN's were 14% (0.16 eV) off on average, mostly too small, which passes our bar of 25%. LAK's and HSE06's were 12% off. In amorphous InGaZnO₄, ZnGa₂O₄ and ZnAl₂O₄, seven separations of O 1s from a metal's line, less the same in that metal's own oxide, were 92% (0.23 eV) off in r²SCAN, which misses that bar, though the sources themselves scatter by 0.1 to 0.3 eV. The shifts of metal–metal bonds in GaSe and InSe had the right sign and were 33% too small, but are too few for a test. No shift at a vacancy or a hydride was checked.", "series": "XPS shifts: perfect cells of amorphous In–Ga–Zn oxide (In:Ga:Zn = 4:1:1)", "cell": {"name": "cell 4", "atoms": "In48 Ga12 Zn12 O102", "side_Å": 13.05, "film's_density_g/cm³": 6.37}, "atoms": [{"line": "In 3d of atom 21", "neighbours": "O at 2.02, 2.06, 2.08 and 2.09 Å; nearest metal Ga at 3.24 Å", "initial-state_shift_in_r²SCAN_eV": 0.37, "shift_with_the_hole_eV": {"r²SCAN": 0.39, "LAK": 0.39, "HSE06": 0.4}}, {"line": "In 3d of atom 29", "neighbours": "O at 2.05, 2.12, 2.15, 2.15 and 2.19 Å; nearest metal In at 3.03 Å", "initial-state_shift_in_r²SCAN_eV": 0.08, "shift_with_the_hole_eV": {"r²SCAN": 0.06, "LAK": 0.07, "HSE06": 0.05}}, {"line": "Ga 2p of atom 52", "neighbours": "O at 1.83, 1.83, 1.84 and 1.92 Å; nearest metal In at 2.93 Å", "initial-state_shift_in_r²SCAN_eV": 0.15, "shift_with_the_hole_eV": {"r²SCAN": 0.16, "LAK": 0.16, "HSE06": 0.17}}, {"line": "Ga 2p of atom 54", "neighbours": "O at 1.85, 1.89, 1.90, 1.91 and 2.13 Å; nearest metal Ga at 2.88 Å", "initial-state_shift_in_r²SCAN_eV": -0.02, "shift_with_the_hole_eV": {"r²SCAN": -0.03, "LAK": -0.03, "HSE06": -0.05}}, {"line": "Zn 2p of atom 60", "neighbours": "O at 1.87, 1.95, 1.96 and 2.09 Å; nearest metal In at 2.94 Å", "initial-state_shift_in_r²SCAN_eV": 0.36, "shift_with_the_hole_eV": {"r²SCAN": 0.29, "LAK": 0.29, "HSE06": 0.31}}, {"line": "Zn 2p of atom 63", "neighbours": "O at 1.94, 1.97, 1.99, 2.18 and 2.34 Å; nearest metal In at 3.12 Å", "initial-state_shift_in_r²SCAN_eV": -0.24, "shift_with_the_hole_eV": {"r²SCAN": -0.18, "LAK": -0.17, "HSE06": -0.2}}, {"line": "O 1s of atom 90", "neighbours_(and_how_many_O_each_metal_has)": "Ga at 1.80 Å (4 O), In at 2.13 Å (6 O), In at 2.14 Å (6 O)", "initial-state_shift_in_r²SCAN_eV": -0.04, "shift_with_the_hole_eV": {"r²SCAN": 0.16, "LAK": 0.18, "HSE06": 0.17}}, {"line": "O 1s of atom 110", "neighbours_(and_how_many_O_each_metal_has)": "Zn at 2.01 Å (4 O), In at 2.16 Å (6 O), In at 2.17 Å (7 O), In at 2.44 Å (6 O)", "initial-state_shift_in_r²SCAN_eV": -0.26, "shift_with_the_hole_eV": {"r²SCAN": -0.43, "LAK": -0.43, "HSE06": -0.44}}, {"line": "O 1s of atom 116", "neighbours_(and_how_many_O_each_metal_has)": "Zn at 1.97 Å (4 O), Zn at 2.08 Å (5 O), In at 2.12 Å (5 O), In at 2.21 Å (6 O)", "initial-state_shift_in_r²SCAN_eV": -0.17, "shift_with_the_hole_eV": {"r²SCAN": -0.19, "LAK": -0.21, "HSE06": -0.22}}, {"line": "O 1s of atom 119", "neighbours_(and_how_many_O_each_metal_has)": "Zn at 1.94 Å (5 O), In at 2.10 Å (6 O), In at 2.19 Å (6 O), In at 2.27 Å (6 O)", "initial-state_shift_in_r²SCAN_eV": -0.4, "shift_with_the_hole_eV": {"r²SCAN": -0.38, "LAK": -0.4, "HSE06": -0.39}}, {"line": "O 1s of atom 149", "neighbours_(and_how_many_O_each_metal_has)": "Zn at 1.92 Å (4 O), In at 2.16 Å (6 O), In at 2.17 Å (6 O), In at 2.24 Å (5 O)", "initial-state_shift_in_r²SCAN_eV": 0.03, "shift_with_the_hole_eV": {"r²SCAN": 0.06, "LAK": 0.04, "HSE06": 0.06}}, {"line": "O 1s of atom 162", "neighbours_(and_how_many_O_each_metal_has)": "Ga at 1.97 Å (5 O), Zn at 2.12 Å (5 O), In at 2.19 Å (5 O), In at 2.23 Å (6 O)", "initial-state_shift_in_r²SCAN_eV": 0.17, "shift_with_the_hole_eV": {"r²SCAN": 0.13, "LAK": 0.11, "HSE06": 0.14}}, {"line": "O 1s of atom 165", "neighbours_(and_how_many_O_each_metal_has)": "Ga at 1.92 Å (4 O), Ga at 1.96 Å (5 O), Zn at 1.99 Å (4 O), In at 2.27 Å (6 O)", "initial-state_shift_in_r²SCAN_eV": 0.46, "shift_with_the_hole_eV": {"r²SCAN": 0.65, "LAK": 0.67, "HSE06": 0.66}}, {"line": "O 1s of atom 172", "neighbours_(and_how_many_O_each_metal_has)": "In at 2.09 Å (4 O), Zn at 2.22 Å (5 O), In at 2.22 Å (5 O), In at 2.28 Å (6 O)", "initial-state_shift_in_r²SCAN_eV": 0.6, "shift_with_the_hole_eV": {"r²SCAN": 0.4, "LAK": 0.42, "HSE06": 0.42}}], "initial-state_shifts_of_all_its_atoms_in_r²SCAN_eV": {"In": {"atoms": 48, "standard_deviation": 0.31, "least": -0.8, "most": 0.63, "mean_by_neighbours,_where_three_or_more_have_them": {"the 18 with 5 O": 0.12, "the 28 with 6 O": -0.1}}, "Ga": {"atoms": 12, "standard_deviation": 0.14, "least": -0.3, "most": 0.22, "mean_by_neighbours,_where_three_or_more_have_them": {"the 3 with 4 O": 0.1, "the 6 with 5 O": -0.03, "the 3 with 6 O": -0.05}}, "Zn": {"atoms": 12, "standard_deviation": 0.26, "least": -0.39, "most": 0.51, "mean_by_neighbours,_where_three_or_more_have_them": {"the 6 with 4 O": 0.0, "the 6 with 5 O": 0.0}}, "O": {"atoms": 102, "standard_deviation": 0.31, "least": -0.89, "most": 0.64, "mean_by_neighbours,_where_three_or_more_have_them": {"the 11 with In2Ga": -0.1, "the 3 with In2Ga2": 0.22, "the 15 with In2GaZn": 0.07, "the 4 with In2Zn2": -0.02, "the 9 with In3": -0.45, "the 15 with In3Ga": 0.15, "the 18 with In3Zn": -0.02, "the 16 with In4": 0.08, "the 3 with InGa2Zn": 0.42, "the 3 with InGaZn2": -0.17}}}, "mean_binding_energy_of_O_1s_less_a_metal_line's,_less_the_same_in_its_crystalline_oxide_eV": {"In 3d, against In₂O₃": {"r²SCAN": 0.0, "LAK": 0.0, "HSE06": -0.04}, "Ga 2p, against β-Ga₂O₃": {"r²SCAN": -0.51, "LAK": -0.51, "HSE06": -0.5}, "Zn 2p, against ZnO": {"r²SCAN": -0.53, "LAK": -0.52, "HSE06": -0.49}}, "mean_seconds_for_one_hole_on_16_vCPUs,_with_the_last_two_starting_from_r²SCAN's_orbitals": {"the start in PBEsol": 267, "r²SCAN": 453, "LAK": 553, "HSE06": 2900}, "run_times": ["r²SCAN ground state, with core levels and field gradients, in VASP (174 atoms): 749 s on 16 vCPUs (AMD EPYC).", "single points with a core hole in r²SCAN, then LAK, then HSE06, in VASP, 14 runs (174 atoms): 3,053 to 5,854 s each on 16 vCPUs (AMD EPYC, Intel Xeon).", "LAK ground state, with core levels and field gradients, in VASP (174 atoms): 736 s on 16 vCPUs (Intel Xeon).", "HSE06 ground state, with core levels and field gradients, in VASP (174 atoms): 3,797 s on 16 vCPUs (AMD EPYC)."]}